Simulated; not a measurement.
{"formula": "Mg2Ti7O15", "space_group": "P2_1/m", "property": "Bader charges", "method": {"name": "r²SCAN+U (U = 1.4 eV on Ti), with Bader's analysis of the density", "program": "our DFT code", "known_error": "In our tests on over 100 crystals, our DFT code's and VASP's mean charges of an element differed by 0.01 e in the median, and by about 0.3 e at most, in perchlorates, where our DFT code's match a calculation with all the electrons."}, "notes": ["Sites are numbered by element in the order of the structure's list, and are given only where an element's atoms differ by 0.05 e or more.", "A Bader charge is not an oxidation state: in a salt it's usually smaller, and in an alloy it also counts how the atoms share the space.", "Our own script averages the atoms' charges, and gives any maximum of the density on a bond between two like atoms of a non-metal or metalloid to those atoms.", "Electrons between the atoms, as in an electride, count as an atom's unless the density has a maximum there.", "The remaining notes are on the crystal's structure and ground state.", "r²SCAN+U can choose the wrong magnetic order, or give one to a crystal that really has none.", "A U can give moments to a compound with one d electron that really has none, as it does the metal SrVO₃, and VO₂, whose ions really pair."], "caution": "The crystal's structure or ground state is in some doubt; see the notes after the results.", "values": {"mean_charges_e": {"Mg": 1.77, "Ti": 2.3, "O": -1.31}, "charges_of_unlike_sites_e": {"Ti1": 2.1, "Ti2": 2.32, "Ti3": 2.36, "Ti4": 2.31, "O1": -1.39, "O2": -1.38, "O3": -1.44, "O4": -1.25, "O5": -1.31, "O6": -1.33, "O7": -1.25, "O8": -1.24, "O9": -1.32}, "mean_basin_volumes_Å3": {"Mg": 4.7, "Ti": 7.3, "O": 14.4}}, "structure": {"cell": {"a": 5.231, "b": 10.017, "c": 10.608, "beta": 96.33}, "sites": [["Mg", "2e", 0.0085, 0.25, 0.3975], ["Mg", "2e", 0.6756, 0.25, 0.0656], ["Ti", "2e", 0.3426, 0.25, 0.7319], ["Ti", "4f", 0.1086, 0.5626, 0.3802], ["Ti", "4f", 0.2248, 0.0635, 0.9572], ["Ti", "4f", 0.4419, 0.5681, 0.7116], ["O", "2e", 0.0396, 0.25, 0.5949], ["O", "2e", 0.3662, 0.25, 0.9246], ["O", "2e", 0.7015, 0.25, 0.2592], ["O", "4f", 0.0755, 0.6129, 0.9836], ["O", "4f", 0.1506, 0.0672, 0.7716], ["O", "4f", 0.1881, 0.5642, 0.5625], ["O", "4f", 0.2557, 0.112, 0.3482], ["O", "4f", 0.4104, 0.6163, 0.318], ["O", "4f", 0.478, 0.0643, 0.1027]], "relaxed_in": "r²SCAN+U (U = 1.4 eV on Ti)", "starting_structure": "a calculated one from the Materials Project"}, "ground_state": {"method": "r²SCAN+U", "program": "our DFT code", "energy_above_hull_meV_per_atom": 0, "magnetic_order": "ferromagnetic"}, "notes_on_the_results": {"notes": ["The remaining notes are on the crystal's structure and ground state.", "The crystal comes out as a metal with its U, which suits insulators: a U favours moments, and an order of charges or orbitals that would open a gap can be missed."]}, "run_times": {"this_property": ["Our DFT code, r²SCAN+U single point with Bader charges (48 atoms, 200 k-points, spin-polarised): 4.6 min on 16 vCPUs (AMD EPYC)."]}}